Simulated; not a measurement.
{"formula": "K2Zn(H2P2O7)2·2H2O", "space_group": "P-1", "property": "point defect", "of": {"defect": "Mn on Zn's site"}, "method": {"name": "r²SCAN supercell at one k-point, searched from several starting structures in PBEsol, corrected for its size, and set against HSE06's band edges", "program": "VASP 6.6.1, with our DFT code for the band edges and the permittivity, and pydefect 0.10.1 for the correction", "known_error": "Twenty-nine levels of Ti to Cu, nearly all in tetrahedral semiconductors, were 0.2 eV from measured ones on average, but both in gaps of over 3.5 eV were 0.8 too high; formation energies were 0.5 eV off for Schottky and Frenkel pairs, nearly all in halides, and a like calculation of neutral oxygen vacancies was 0.8 eV off."}, "notes": ["Charges from +3 to −1 were calculated, in a supercell of 93 atoms whose images lie 9.6 Å apart. There, at one mean-value k-point, away from Γ, VASP relaxed 31 defect structures with PBEsol, and then, with r²SCAN, the best at each charge that the defect held. A relaxation stops, often at its first step in the second functional, once it is predicted to gain under 4 meV more in the first or 8 meV in the second, and that gain is counted. One that runs out of steps may have up to 50 meV left. The size correction (after Kumagai and Oba) uses a static permittivity of 5.1 to 6.6 by axis.", "The remaining notes are on the crystal's structure and ground state.", "The gap in r²SCAN is typically 20 to 30% too narrow, by our tests."], "caution": "Some of these results are doubtful; see the notes after them.", "values": {"host_band_gap_eV": 7.13, "stable_charges": [2, 1, 0], "transition_levels": [{"charges": "+2/+1", "above_valence_band_eV": 1.62, "below_conduction_band_eV": 5.51}, {"charges": "+1/0", "above_valence_band_eV": 2.76, "below_conduction_band_eV": 4.38}], "formation_energy_with_fermi_level_at_valence_band_top_eV": {"+2": -4.19, "+1": -2.57, "0": 0.18}, "formation_energy_with_fermi_level_in_mid_gap_eV": 0.18, "growth_for_these_energies": {"favours_the_defect": "most", "chemical_potentials_from_elements_at_0_K_eV": {"Mn": -3.08, "Zn": -2.08}, "in_equilibrium_with": ["H₂ gas at 1000 K and 1 bar", "solid K(H₃PO₄)(H₂PO₄) from the Materials Project", "solid KZn₂(HPO₄)(PO₄) from the Materials Project", "solid KH₂PO₄ from the Materials Project", "solid MnPO₄·H₂O", "solid K₂Zn₃(P₂O₇)₂ from the Materials Project"]}, "unpaired_electrons": {"+2": 3, "+1": 4, "0": 5}, "capture_of_a_carrier": {"charge_before": 1, "captures": "electron", "zero_phonon_line_eV": 4.38, "relaxation_energy_eV": null, "mean_phonon_energy_meV": null, "huang_rhys_factor": null, "classical_barrier_to_nonradiative_capture_eV": null, "emission_peak_if_radiative_eV": null, "emission_width_at_300_K_eV": null}}, "structure": {"cell": {"a": 6.835, "b": 7.364, "c": 7.549, "alpha": 80.39, "beta": 72.46, "gamma": 82.96}, "sites": [["K", "2i", 0.3898, 0.7611, 0.2008], ["Zn", "1a", 0, 0, 0], ["H", "2i", 0.113, 0.3133, 0.7837], ["H", "2i", 0.1278, 0.1747, 0.642], ["H", "2i", 0.2508, 0.4529, 0.0315], ["H", "2i", 0.4477, 0.2259, 0.4266], ["P", "2i", 0.179, 0.2232, 0.2539], ["P", "2i", 0.2502, 0.6873, 0.7409], ["O", "2i", 0.0487, 0.2084, 0.7657], ["O", "2i", 0.0626, 0.7345, 0.6484], ["O", "2i", 0.2079, 0.1046, 0.1027], ["O", "2i", 0.2432, 0.8242, 0.8697], ["O", "2i", 0.2417, 0.488, 0.8317], ["O", "2i", 0.2661, 0.1433, 0.413], ["O", "2i", 0.2671, 0.4153, 0.1639], ["O", "2i", 0.4343, 0.7099, 0.5591]], "relaxed_in": "r²SCAN", "starting_structure": "a measured one from the Crystallography Open Database"}, "ground_state": {"method": "r²SCAN", "program": "our DFT code", "energy_above_hull_meV_per_atom": 0, "magnetic_order": "none"}, "notes_on_the_results": {"notes": ["Aligned by the mean electrostatic potential, HSE06's valence-band top lies 0.93 eV below r²SCAN's, and its conduction-band bottom 0.36 eV above r²SCAN's, whose gap is 5.84 eV with the supercell's settings. Unless it is said below, a deep level stays put while those edges move, so its depth changes by that edge's shift.", "At a charge of +2, with three unpaired electrons and 93% of the atoms' spin on one Mn, it has 6 O at 1.88 to 1.94 Å, where Zn had 6 O at 2.08 to 2.11 Å. At a charge of +1, with four unpaired electrons and 96% of the atoms' spin on one Mn, it has 6 O at 1.90 to 2.10 Å, where Zn had 6 O at 2.08 to 2.11 Å. At a charge of 0, with five unpaired electrons and 96% of the atoms' spin on one Mn, it has 6 O at 2.14 to 2.21 Å, where Zn had 6 O at 2.08 to 2.11 Å.", "At a charge of +1 the defect can capture an electron from the conduction-band bottom, which frees 4.38 eV. The energy that the atoms then give to phonons is too sensitive to the small forces that were left on the initial structure, so it isn't given, and nor is what follows from it. Any error in HSE06's gap passes into these energies. Transitions within Mn's own d or f shells weren't calculated. The electron is taken from its band's edge, though by this method it first traps itself in this crystal, by 0.42 eV, which would lower the zero-phonon line by as much.", "At a charge of +3 and −1 at least one starting structure didn't settle, or rearranged the whole cell, and is left out. Where Mn has a partly filled d or f shell, its levels are less sure, since r²SCAN misplaces such a shell.", "With the Fermi level at the valence-band top, the formation energy is −1.74 eV at a charge of +3. By these runs that charge is never stable, and in a larger cell the defect may not keep it.", "H₂ and O₂ are taken as no richer than at 1000 K and 1 bar, and all else is at 0 K. Elemental Mn is taken as antiferromagnetic, body-centred cubic δ-Mn. That came out below α-Mn, the real form at room temperature, in the collinear magnetic orders that we calculated. With the Fermi level less than 2.57 eV above the valence-band top its energy is below zero, so it would form until it had pushed the Fermi level back.", "Only the nearest neighbours are listed, so longer bonds may be left out. HSE06 often makes so wide a gap too narrow, by a few tenths of an eV or, in the widest, by over 2 eV, so levels may lie further from one edge or both than is given, and one just inside the true gap may be missed. The edges' error also passes into the formation energies of charged states, and of those with a shallow or localised carrier."]}, "run_times": {"this_property": ["Our DFT code, r²SCAN single point (31 atoms, 36 k-points): 9 s on 16 vCPUs (AMD EPYC).", "Our DFT code, HSE06 single point with band energies (31 atoms, 3×3×3 k-mesh, bands at 1 k-point): 2.9 min on 16 vCPUs (AMD EPYC).", "Our DFT code, r²SCAN single point with band energies (31 atoms, 60 k-points, bands at 4 k-points): 11 s on 16 vCPUs (AMD EPYC).", "Our DFT code, r²SCAN DFPT Γ-point phonons, permittivity and Born charges with their ground state (31 atoms, 36 k-points, further k-points of its own for the field's response): 97 s on 16 vCPUs (AMD EPYC).", "pydefect, finite-size charge corrections, 29 runs: 2 to 4 s each on 4 vCPUs, summing to 77 s.", "Its runs, timed or not, include those on the perfect crystal, and any on an element, but not those behind its hull of competing phases."]}}